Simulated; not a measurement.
{"fragment": "SiH4", "formula": "SiH4", "covered_by": "iPr-dad*, 1 in the cell, or 0.6 a nm²", "abbreviations": {"iPr-dad": "1,4-diisopropyl-1,4-diazabutadiene, C8H16N2"}, "face": "NiSi(111)", "about": "Part of a network of reactions for the thermal atomic layer deposition of NiSi on itself. The slab was cut from the crystal at rev-vdW-DF2's lattice (a = 5.156, b = 3.364, c = 5.600 Å), and is 8.2 Å thick, with its lowest 57% of atoms held and Ni and Si outermost. In rev-vdW-DF2 it had the lowest surface energy, by only 1 to 3%, of 39 endings of 9 low-index faces that aren't polar, each in its smallest cell, at chemical potentials midway between those of the film's equilibria with its two neighbouring solids. In rev-vdW-DF2's tests of this slab with Cl, CO and an adatom, a finer k-mesh than the energies' moved an energy of adsorption by up to 0.01 eV (0.8%), a wider cell (where the site was the same) by 0.009 eV (0.7%), and more held layers by 0.03 eV (2.3%), where the percentages are of those energies' mean size.", "method": "Plane-wave PAW DFT in our DFT code. rev-vdW-DF2 made the structures and vibrations, from starts that learned potentials proposed, and r²SCAN+rVV10, optB88-vdW and RPBE are single points on those structures. optB88-vdW is close kin to rev-vdW-DF2, so their agreement shows little. RPBE has no dispersion, so it binds large fragments too weakly, to the slab and to each other. A star marks what is adsorbed. Energies are electronic, with no zero-point energy unless they say so. PET-MAD ran with D3 dispersion. The slab is Ni56Si64, with its lowest 68 atoms held, in a cell of 1.54 nm² by 25 Å, with a dipole correction. Its k-mesh is 2×2 shifted for structures and 3×3 shifted for energies, which are extrapolated from a Gaussian smearing of 0.2 eV. Each energy had a search for lower electronic states. rev-vdW-DF2's also tested for a magnet, and the other methods have spin only where it found one. In a bond or a structure the slab's atoms are marked (s) and the layer's (l), and z is from the slab's highest atom under the layer alone. Atoms count as bonded within 1.22 times the sum of their covalent radii plus 0.1 Å, and hollows of different stacking aren't told apart. Wavenumbers are with the slab held still, so by the reduced mass the stretch of a bond to one of its atoms is too low, by up to about half where that atom is much the lighter. The layer is held still too, so the stretch of a heavy atom's bond to one of its light atoms can be several times too low. The layer's copies are spectators, and whatever the equation names is added to them. Every structure has that same count, which stay whole on the slab but are arranged anew, and its energy is taken against the layer alone, as its own search arranged it, which needn't be the lowest way. What is added can squeeze the spectators into the rest of a small cell, which can cost more than on a wide face at this coverage. Only a metal atom that is added, bare or in a complex, may bond to spectators, and not if one of its ligands is their like. Any other bond to one counts as another species, and so as another step. Whether such a layer would form, or last at a process's temperature, isn't tested here.", "the_layer_alone_in_rev-vdW-DF2": {"copies_by_their_bonds": {"C to 1 Si; N to 1 Si (×2)": 1}}, "known_errors": ["Against 9 binding energies of H, O and small molecules on Ru, Rh and Ir, derived from measurements, the mean absolute error was 0.33 eV (29% of the mean size) in rev-vdW-DF2, 0.49 (43%) in r²SCAN+rVV10, 0.33 (29%) in optB88-vdW and 0.29 (25%) in RPBE. In rev-vdW-DF2, all of them were too strong. RPBE's error is mostly that of NH₃ and two alkanes, which it binds too weakly or not at all. In rev-vdW-DF2, 7 differences between them of over 0.2 eV (0.61 on average) were 25% off, and 100% had the right sign. So rev-vdW-DF2 missed our pass mark (0.2 eV and 25%, with differences under 50% off and 85% right in sign). Trends between faces are barely tested. No measured case had a halogen, a precursor or a large ligand, or was on Mo or a compound.", "That check is of clean faces. Among spectators only two values were checked, water's binding among O on Ru and CO's barrier to burning among O on Rh (with 0.44 of a layer, against the measured 0.5), and the mean absolute error was 0.18 eV (20% of the mean size) in rev-vdW-DF2, 0.33 (37%) in r²SCAN+rVV10, 0.18 (21%) in optB88-vdW and 0.27 (30%) in RPBE. These are too few for a pass.", "A lower arrangement may exist. A fragment that is no step's reactant has seldom had such a start.", "Of 161 random states and tops on covered faces, a search twice as long from another seed found one lower by over 0.1 eV for 29 (18%), by 1.12 eV at most, and only a higher one for 25. It found one for 1 of the 2 that had none.", "In 14 random cases with no spin in the narrower cells, VASP's r²SCAN+rVV10 gave the saddles' heights over their two ends within 0.008 eV of this program's on average (1.0% of their mean size), and 0.04 eV at worst."], "search": "The learned potential PET-MAD relaxed 56 starts, and then 40 changes to the lowest. The starts brought the free molecule down onto the layer or into a hole in it, or took its poses from the clean face, so a lower form may lie behind a barrier. Some were set aside, as it broke up (1 start). Another learned potential relaxed the lowest again. DFT relaxed 5 of the proposed structures.", "reaction": "SiH4(g) → SiH4*", "its_energy_eV": {"covered": {"rev-vdW-DF2": -0.29, "r²SCAN+rVV10": -0.29, "optB88-vdW": -0.34, "RPBE": 0.13, "range": "0.47 eV, 179% of their mean size (0.05 eV without RPBE)", "signs": "differ, but only by RPBE's"}, "clean": {"rev-vdW-DF2": -0.27, "r²SCAN+rVV10": -0.28, "optB88-vdW": -0.31, "RPBE": 0.13}}, "rise_from_the_clean_face_eV": {"rev-vdW-DF2": -0.01, "r²SCAN+rVV10": -0.01, "optB88-vdW": -0.04, "RPBE": 0.0, "range": "0.04 eV, of values near zero (0.03 eV without RPBE)", "signs": "too near zero to tell"}, "entrance": "PET-MAD pressed the molecule through the layer onto the slab and lifted it off in several ways, and DFT relaxed only the highest point of the lowest one or two, with the height of its centre held and springs that keep its bonds from stretching far, which can raise it. A point whose layer then moved by over 0.8 Å is passed over, so the easiest way in may be lower. It lay 5.7 Å from the slab, and at -0.11 eV against the free molecule in rev-vdW-DF2. So no clear barrier over the gas was seen, but the potential may hide one further in. The layer moved by up to 0.3 Å in that relaxation, so a point further in may lie higher.", "in_rev-vdW-DF2": {"bonded": "it lies clear of the slab", "bonded_on_the_clean_face": "no bond to the slab", "bonds_to_the_slab_Å": "none, and the nearest contact is 2.78 Å", "own_bonds_Å": {"Si1–H2": 1.5, "Si1–H3": 1.49, "Si1–H4": 1.5, "Si1–H5": 1.49}, "bader_charge_e": -0.04, "bader_charges_e": {"Si1": 2.6, "H2": -0.66, "H3": -0.66, "H4": -0.66, "H5": -0.66}, "work_function_eV": {"the_layer_alone": 3.88, "with_it": 3.9}, "wavenumbers_cm-1": "40 42 66 75 134 169 853 865 870 929 931 2100 2146 2155 2175", "to_the_nearest_spectators_Å": ["Si1–H(l) 4.60"], "structure_Å": "Si1 0.00 0.00 3.02; H2 0.56 -0.53 4.31; H3 -1.23 0.79 3.30; H4 -0.32 -1.16 2.13; H5 1.02 0.86 2.36; H(l) -2.83 -3.58 3.58"}, "notes": ["Some of the clean face's values are from a cell of another width."], "run_times": ["a search for a fragment's layers with the learned potential PET-MAD (276 atoms): 7,691 s on 16 vCPUs (AMD EPYC).", "anneals by molecular dynamics, and relaxations with a learned potential, and not DFT (146 atoms): 81 s on one shared H100.", "relaxations with a learned potential, and not DFT, 2 runs (146 to 151 atoms): 2 to 4 s each on one shared H100.", "rev-vdW-DF2 relaxation of a slab in our DFT code, 9 runs (146 to 151 atoms): 213 to 1,559 s each on 16 vCPUs (AMD EPYC, Intel Xeon).", "rev-vdW-DF2 single point on a slab in our DFT code, with a search for lower electronic states, 8 runs (146 to 151 atoms): 63 to 1,226 s each on 16 vCPUs (AMD EPYC, Intel Xeon).", "a search for a fragment's poses with the learned potential PET-MAD (125 atoms): 537 s on 16 vCPUs (Intel Xeon).", "a search for a fragment's poses among spectators with the learned potential PET-MAD (151 atoms): 1,551 s on 16 vCPUs (Intel Xeon).", "r²SCAN+rVV10 single point on a slab in our DFT code, with a search for lower electronic states, 4 runs (146 to 151 atoms): 288 to 603 s each on 16 vCPUs (AMD EPYC).", "optB88-vdW single point on a slab in our DFT code, with a search for lower electronic states, 4 runs (146 to 151 atoms): 120 to 381 s each on 16 vCPUs (AMD EPYC, Intel Xeon).", "RPBE single point on a slab in our DFT code, with a search for lower electronic states, 4 runs (146 to 151 atoms): 60 to 277 s each on 16 vCPUs (AMD EPYC, Intel Xeon).", "rev-vdW-DF2 force constants of an adsorbate by finite differences in our DFT code (151 atoms): 854 s on 16 vCPUs (AMD EPYC).", "rev-vdW-DF2 relaxation with a molecule's height held in our DFT code, with the learned potential PET-MAD choosing the steps, 2 runs (151 atoms): 181 to 578 s each on 16 vCPUs (Intel Xeon)."]}